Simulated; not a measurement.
{"series": "the passivants of one N vacancy (at N63, a vacancy of N) in a stack of Si₃N₄ on the polar faces of Al₀.₂₅Ga₀.₇₅N, by the passivant", "what_changes": "the passivant", "about": "These values are gathered from the members' own records, and the series may have further members that aren't given here. A pair of members is compared in the methods that have both. The methods disagree on it if two put it in opposite orders, each by more than any stated margin, and it's otherwise too close to tell if one is within that margin. Signs are counted likewise. A percentage is null where the mean size is within the margin. Agreement between methods doesn't show that they're right.", "quantities": [{"quantity": "the binding energy against the free atoms or radicals, in eV, with the Fermi level at mid-gap in Al₀.₂₅Ga₀.₇₅N", "methods_and_checks": ["Plane-wave PAW DFT, with waves that fade out about a cutoff of 510 eV and end at 561, the one k-point (¼, ¼, ¼) and 0.01 eV of Gaussian smearing. The meta-GGA r²SCAN and the screened hybrid HSE06 each relaxed all the atoms, at a fixed lattice. The learned potential PET-MAD proposed the forms. Each defect is in its lowest held charge, and a group such as OH is whole unless a note says otherwise. A layer's band edges are calculated apart, in the same functional on a k-mesh, and lined up by the potential at its inner atoms. They are the bulk material's, and lack a thin layer's confinement, though a monolayer's are those of the lone sheet. A crystal's have r²SCAN's shift from spin–orbit coupling, which nothing else has, and a glass's lie in the tails of its bands. Against 10 measured activation energies of H₂'s reaction with dangling bonds and of the H's loss, with zero-point terms, HSE06 was 0.35 eV off on average (16% of their size). That missed our marks, but beat predicting no change between like cases. The others' mean misses were: HISS 0.36 eV (17%), r²SCAN 0.39 eV (18%). At the Si and Ge of a channel, its barriers counted from H₂ in the gas were on average 0.33 eV too low (21%), and its energies to free an H atom 0.48 eV too high (18%). Some of the measured barriers count from H₂ dissolved in the oxide, which could move that first error by 0.1 eV (6%) either way. Those are all in Si, SiGe, SiC or SiO₂, and no other material's, passivant's or step's energy was checked. r²SCAN's anharmonic X–H stretches were on average 2.6% from 12 measured ones, some of them on free surfaces. That failed our check, as it did no better between like cases than predicting no change. Against 10 measured levels of dangling bonds at Si and SiC under SiO₂, HSE06 was 0.58 eV off on average (28% of the gap). That failed our check, as it did no better between like cases than predicting no change. On Si its +1/0 levels were on average 0.31 eV too low (28%), and its 0/−1 levels 0.13 eV too high (12%). On SiC those of a C adatom over a second-layer C, which may not be the measured centre, were 2.01 eV too high (62%). On the hollow site, which was tried afterwards, its +1/0 level was 0.43 eV too low (13%), and its 0/−1 level 0.92 eV too high (28%). Against 46 measured levels of main-group defects in bulk crystals, placed in the middle of such stacks' channels, HSE06 gave a value for 43, and was 0.13 eV off on average (7% of the gap). That missed our marks, but beat predicting no change between like cases. Against 24 measured levels of transition metals placed likewise, HSE06 was 0.18 eV off on average (13% of the gap). That passed our check. Against 9 measured levels in insulators, which are less surely assigned, HSE06 gave a value for 7, and was 0.54 eV off on average (8% of the insulator's calculated gap), mostly too low. That missed our marks, but beat predicting no change between like cases. Against 36 measured valence offsets at insulators, HSE06 was 0.73 eV off on average (36% of their size), mostly too low. That missed our marks, but beat predicting no change between like cases. HSE06's isotropic hyperfine couplings were a median of 22% from 9 measured ones. That missed our marks, but beat predicting no change between like cases. For Si₃N₄ on the polar faces of Al₀.₂₅Ga₀.₇₅N, the HSE06 barrier for holes from Al₀.₂₅Ga₀.₇₅N into amorphous Si₃N₄, at its (0001) face, is 0.83 eV (19% of the latter layer's calculated gap) under one laboratory's measurement. For Si₃N₄ on the polar faces of Al₀.₂₅Ga₀.₇₅N, the HSE06 barrier for electrons from Al₀.₂₅Ga₀.₇₅N into amorphous Si₃N₄, at its (0001) face, is 0.70 eV (94%) over one laboratory's measurement. At the nitride's K centre (a dangling bond on Si with three N behind it), HSE06 had the neutral's spin on that Si, as measured, at 6 of 6 sites, and the measured negative U at 2 of 6 sites (with no value at 1). The mean of its two levels was 1.22 eV too low (27% of the gap). This is no independent check. "], "members": [{"member": "2 H", "note": "At mid-gap HSE06 has the charge +1 when bare, and +1 with the passivant. In HSE06's charge +3 the passivant has left the defect's own atoms, and bonds to N44. Bare: In charge −1 the atoms ended in different forms in HSE06 and r²SCAN, so part of their difference is one of structure.", "HSE06": 4.37, "HISS": 4.58, "r²SCAN": 4.62}, {"member": "F", "note": "At mid-gap HSE06 has the charge +1 when bare, and +2 with the passivant. Bare: In charge −1 the atoms ended in different forms in HSE06 and r²SCAN, so part of their difference is one of structure.", "HSE06": 5.4, "HISS": 5.67, "r²SCAN": 5.57}, {"member": "H", "note": "At mid-gap HSE06 has the charge +1 when bare, and +2 with the passivant. In HSE06's charge +2 the passivant is beyond a covalent bond's length from every atom of the stack. Bare: In charge −1 the atoms ended in different forms in HSE06 and r²SCAN, so part of their difference is one of structure.", "HSE06": 2.1, "HISS": 2.21, "r²SCAN": 2.06}, {"member": "O", "note": "At mid-gap HSE06 has the charge +1 when bare, and +1 with the passivant. Bare: In charge −1 the atoms ended in different forms in HSE06 and r²SCAN, so part of their difference is one of structure.", "HSE06": 8.65, "HISS": 8.92, "r²SCAN": 9.03}], "agreement": {"margin": 0.05, "all methods": {"on_each_member's_sign": {"agree": 4, "disagree": 0}, "on_each_pair's_order": {"agree": 6, "disagree": 0}}, "HISS against HSE06": {"on_each_member's_sign": {"agree": 4, "disagree": 0}, "on_each_pair's_order": {"agree": 6, "disagree": 0}, "mean_difference": 0.215, "mean_absolute_difference_as_percent_of_the_mean_size": 4.2, "mean_absolute_difference_in_changes_between_members_as_percent_of_their_mean_size": 2.6}, "r²SCAN against HSE06": {"on_each_member's_sign": {"agree": 4, "disagree": 0}, "on_each_pair's_order": {"agree": 6, "disagree": 0}, "mean_difference": 0.19, "mean_absolute_difference_as_percent_of_the_mean_size": 4.1, "mean_absolute_difference_in_changes_between_members_as_percent_of_their_mean_size": 6.5}}}, {"quantity": "the energy that passivation takes up, in eV, with atoms exchanged with their elements and the Fermi level at mid-gap in Al₀.₂₅Ga₀.₇₅N", "methods_and_checks": ["Plane-wave PAW DFT, with waves that fade out about a cutoff of 510 eV and end at 561, the one k-point (¼, ¼, ¼) and 0.01 eV of Gaussian smearing. The meta-GGA r²SCAN and the screened hybrid HSE06 each relaxed all the atoms, at a fixed lattice. The learned potential PET-MAD proposed the forms. Each defect is in its lowest held charge, and a group such as OH is whole unless a note says otherwise. A layer's band edges are calculated apart, in the same functional on a k-mesh, and lined up by the potential at its inner atoms. They are the bulk material's, and lack a thin layer's confinement, though a monolayer's are those of the lone sheet. A crystal's have r²SCAN's shift from spin–orbit coupling, which nothing else has, and a glass's lie in the tails of its bands. Against 10 measured activation energies of H₂'s reaction with dangling bonds and of the H's loss, with zero-point terms, HSE06 was 0.35 eV off on average (16% of their size). That missed our marks, but beat predicting no change between like cases. The others' mean misses were: HISS 0.36 eV (17%), r²SCAN 0.39 eV (18%). At the Si and Ge of a channel, its barriers counted from H₂ in the gas were on average 0.33 eV too low (21%), and its energies to free an H atom 0.48 eV too high (18%). Some of the measured barriers count from H₂ dissolved in the oxide, which could move that first error by 0.1 eV (6%) either way. Those are all in Si, SiGe, SiC or SiO₂, and no other material's, passivant's or step's energy was checked. r²SCAN's anharmonic X–H stretches were on average 2.6% from 12 measured ones, some of them on free surfaces. That failed our check, as it did no better between like cases than predicting no change. Against 10 measured levels of dangling bonds at Si and SiC under SiO₂, HSE06 was 0.58 eV off on average (28% of the gap). That failed our check, as it did no better between like cases than predicting no change. On Si its +1/0 levels were on average 0.31 eV too low (28%), and its 0/−1 levels 0.13 eV too high (12%). On SiC those of a C adatom over a second-layer C, which may not be the measured centre, were 2.01 eV too high (62%). On the hollow site, which was tried afterwards, its +1/0 level was 0.43 eV too low (13%), and its 0/−1 level 0.92 eV too high (28%). Against 46 measured levels of main-group defects in bulk crystals, placed in the middle of such stacks' channels, HSE06 gave a value for 43, and was 0.13 eV off on average (7% of the gap). That missed our marks, but beat predicting no change between like cases. Against 24 measured levels of transition metals placed likewise, HSE06 was 0.18 eV off on average (13% of the gap). That passed our check. Against 9 measured levels in insulators, which are less surely assigned, HSE06 gave a value for 7, and was 0.54 eV off on average (8% of the insulator's calculated gap), mostly too low. That missed our marks, but beat predicting no change between like cases. Against 36 measured valence offsets at insulators, HSE06 was 0.73 eV off on average (36% of their size), mostly too low. That missed our marks, but beat predicting no change between like cases. HSE06's isotropic hyperfine couplings were a median of 22% from 9 measured ones. That missed our marks, but beat predicting no change between like cases. For Si₃N₄ on the polar faces of Al₀.₂₅Ga₀.₇₅N, the HSE06 barrier for holes from Al₀.₂₅Ga₀.₇₅N into amorphous Si₃N₄, at its (0001) face, is 0.83 eV (19% of the latter layer's calculated gap) under one laboratory's measurement. For Si₃N₄ on the polar faces of Al₀.₂₅Ga₀.₇₅N, the HSE06 barrier for electrons from Al₀.₂₅Ga₀.₇₅N into amorphous Si₃N₄, at its (0001) face, is 0.70 eV (94%) over one laboratory's measurement. At the nitride's K centre (a dangling bond on Si with three N behind it), HSE06 had the neutral's spin on that Si, as measured, at 6 of 6 sites, and the measured negative U at 2 of 6 sites (with no value at 1). The mean of its two levels was 1.22 eV too low (27% of the gap). This is no independent check. "], "members": [{"member": "2 H", "note": "At mid-gap HSE06 has the charge +1 when bare, and +1 with the passivant. In HSE06's charge +3 the passivant has left the defect's own atoms, and bonds to N44. Bare: In charge −1 the atoms ended in different forms in HSE06 and r²SCAN, so part of their difference is one of structure.", "HSE06": 0.16, "HISS": -0.06, "r²SCAN": 0.05}, {"member": "F", "note": "At mid-gap HSE06 has the charge +1 when bare, and +2 with the passivant. Bare: In charge −1 the atoms ended in different forms in HSE06 and r²SCAN, so part of their difference is one of structure.", "HSE06": -4.62, "HISS": -5.02, "r²SCAN": -4.71}, {"member": "H", "note": "At mid-gap HSE06 has the charge +1 when bare, and +2 with the passivant. In HSE06's charge +2 the passivant is beyond a covalent bond's length from every atom of the stack. Bare: In charge −1 the atoms ended in different forms in HSE06 and r²SCAN, so part of their difference is one of structure.", "HSE06": 0.16, "HISS": 0.05, "r²SCAN": 0.27}, {"member": "O", "note": "At mid-gap HSE06 has the charge +1 when bare, and +1 with the passivant. Bare: In charge −1 the atoms ended in different forms in HSE06 and r²SCAN, so part of their difference is one of structure.", "HSE06": -5.94, "HISS": -6.39, "r²SCAN": -6.21}], "agreement": {"margin": 0.05, "all methods": {"on_each_member's_sign": {"agree": 2, "disagree": 1, "too_close_to_tell": 1}, "on_each_pair's_order": {"agree": 5, "disagree": 0, "too_close_to_tell": 1}}, "HISS against HSE06": {"on_each_member's_sign": {"agree": 2, "disagree": 1, "too_close_to_tell": 1}, "on_each_pair's_order": {"agree": 5, "disagree": 0, "too_close_to_tell": 1}, "mean_difference": -0.295, "mean_absolute_difference_as_percent_of_the_mean_size": 10.8, "mean_absolute_difference_in_changes_between_members_as_percent_of_their_mean_size": 5.2}, "r²SCAN against HSE06": {"on_each_member's_sign": {"agree": 3, "disagree": 0, "too_close_to_tell": 1}, "on_each_pair's_order": {"agree": 5, "disagree": 0, "too_close_to_tell": 1}, "mean_difference": -0.09, "mean_absolute_difference_as_percent_of_the_mean_size": 5.3, "mean_absolute_difference_in_changes_between_members_as_percent_of_their_mean_size": 5.0}}}, {"quantity": "the level +2/+1 with the passivant, in eV over the valence edge of Al₀.₂₅Ga₀.₇₅N", "methods_and_checks": ["Plane-wave PAW DFT, with waves that fade out about a cutoff of 510 eV and end at 561, the one k-point (¼, ¼, ¼) and 0.01 eV of Gaussian smearing. The meta-GGA r²SCAN and the screened hybrid HSE06 each relaxed all the atoms, at a fixed lattice. The learned potential PET-MAD proposed the forms. Each defect is in its lowest held charge, and a group such as OH is whole unless a note says otherwise. A layer's band edges are calculated apart, in the same functional on a k-mesh, and lined up by the potential at its inner atoms. They are the bulk material's, and lack a thin layer's confinement, though a monolayer's are those of the lone sheet. A crystal's have r²SCAN's shift from spin–orbit coupling, which nothing else has, and a glass's lie in the tails of its bands. Against 10 measured activation energies of H₂'s reaction with dangling bonds and of the H's loss, with zero-point terms, HSE06 was 0.35 eV off on average (16% of their size). That missed our marks, but beat predicting no change between like cases. The others' mean misses were: HISS 0.36 eV (17%), r²SCAN 0.39 eV (18%). At the Si and Ge of a channel, its barriers counted from H₂ in the gas were on average 0.33 eV too low (21%), and its energies to free an H atom 0.48 eV too high (18%). Some of the measured barriers count from H₂ dissolved in the oxide, which could move that first error by 0.1 eV (6%) either way. Those are all in Si, SiGe, SiC or SiO₂, and no other material's, passivant's or step's energy was checked. r²SCAN's anharmonic X–H stretches were on average 2.6% from 12 measured ones, some of them on free surfaces. That failed our check, as it did no better between like cases than predicting no change. Against 10 measured levels of dangling bonds at Si and SiC under SiO₂, HSE06 was 0.58 eV off on average (28% of the gap). That failed our check, as it did no better between like cases than predicting no change. On Si its +1/0 levels were on average 0.31 eV too low (28%), and its 0/−1 levels 0.13 eV too high (12%). On SiC those of a C adatom over a second-layer C, which may not be the measured centre, were 2.01 eV too high (62%). On the hollow site, which was tried afterwards, its +1/0 level was 0.43 eV too low (13%), and its 0/−1 level 0.92 eV too high (28%). Against 46 measured levels of main-group defects in bulk crystals, placed in the middle of such stacks' channels, HSE06 gave a value for 43, and was 0.13 eV off on average (7% of the gap). That missed our marks, but beat predicting no change between like cases. Against 24 measured levels of transition metals placed likewise, HSE06 was 0.18 eV off on average (13% of the gap). That passed our check. Against 9 measured levels in insulators, which are less surely assigned, HSE06 gave a value for 7, and was 0.54 eV off on average (8% of the insulator's calculated gap), mostly too low. That missed our marks, but beat predicting no change between like cases. Against 36 measured valence offsets at insulators, HSE06 was 0.73 eV off on average (36% of their size), mostly too low. That missed our marks, but beat predicting no change between like cases. HSE06's isotropic hyperfine couplings were a median of 22% from 9 measured ones. That missed our marks, but beat predicting no change between like cases. For Si₃N₄ on the polar faces of Al₀.₂₅Ga₀.₇₅N, the HSE06 barrier for holes from Al₀.₂₅Ga₀.₇₅N into amorphous Si₃N₄, at its (0001) face, is 0.83 eV (19% of the latter layer's calculated gap) under one laboratory's measurement. For Si₃N₄ on the polar faces of Al₀.₂₅Ga₀.₇₅N, the HSE06 barrier for electrons from Al₀.₂₅Ga₀.₇₅N into amorphous Si₃N₄, at its (0001) face, is 0.70 eV (94%) over one laboratory's measurement. At the nitride's K centre (a dangling bond on Si with three N behind it), HSE06 had the neutral's spin on that Si, as measured, at 6 of 6 sites, and the measured negative U at 2 of 6 sites (with no value at 1). The mean of its two levels was 1.22 eV too low (27% of the gap). This is no independent check. "], "members": [{"member": "2 H", "note": "In HSE06 these two charges are never the lowest together. In HSE06's charge +3 the passivant has left the defect's own atoms, and bonds to N44. Bare: In charge −1 the atoms ended in different forms in HSE06 and r²SCAN, so part of their difference is one of structure.", "HSE06": -0.13, "HISS": 0.07, "TASK": -0.79, "r²SCAN": -0.76}, {"member": "F", "note": "In HSE06 these two charges are never the lowest together. Bare: In charge −1 the atoms ended in different forms in HSE06 and r²SCAN, so part of their difference is one of structure.", "HSE06": 2.72, "HISS": 3.21, "TASK": 2.53, "r²SCAN": 2.11}, {"member": "H", "note": "In HSE06 these two charges are never the lowest together. In HSE06's charge +2 the passivant is beyond a covalent bond's length from every atom of the stack. Bare: In charge −1 the atoms ended in different forms in HSE06 and r²SCAN, so part of their difference is one of structure.", "HSE06": 2.53, "HISS": 3.02, "TASK": 2.13, "r²SCAN": 1.9}], "agreement": {"margin": 0.05, "HISS against HSE06": {"on_each_member's_sign": {"agree": 2, "disagree": 1}, "on_each_pair's_order": {"agree": 3, "disagree": 0}, "mean_difference": 0.393, "mean_absolute_difference_as_percent_of_the_mean_size": 21.9, "mean_absolute_difference_in_changes_between_members_as_percent_of_their_mean_size": 10.2}, "TASK against HSE06": {"on_each_member's_sign": {"agree": 3, "disagree": 0}, "on_each_pair's_order": {"agree": 3, "disagree": 0}, "mean_difference": -0.417, "mean_absolute_difference_as_percent_of_the_mean_size": 23.2, "mean_absolute_difference_in_changes_between_members_as_percent_of_their_mean_size": 16.5}, "r²SCAN against HSE06": {"on_each_member's_sign": {"agree": 3, "disagree": 0}, "on_each_pair's_order": {"agree": 3, "disagree": 0}, "mean_difference": -0.623, "mean_absolute_difference_as_percent_of_the_mean_size": 34.8, "mean_absolute_difference_in_changes_between_members_as_percent_of_their_mean_size": 0.7}}}, {"quantity": "the level +1/0 with the passivant, in eV over the valence edge of Al₀.₂₅Ga₀.₇₅N", "methods_and_checks": ["Plane-wave PAW DFT, with waves that fade out about a cutoff of 510 eV and end at 561, the one k-point (¼, ¼, ¼) and 0.01 eV of Gaussian smearing. The meta-GGA r²SCAN and the screened hybrid HSE06 each relaxed all the atoms, at a fixed lattice. The learned potential PET-MAD proposed the forms. Each defect is in its lowest held charge, and a group such as OH is whole unless a note says otherwise. A layer's band edges are calculated apart, in the same functional on a k-mesh, and lined up by the potential at its inner atoms. They are the bulk material's, and lack a thin layer's confinement, though a monolayer's are those of the lone sheet. A crystal's have r²SCAN's shift from spin–orbit coupling, which nothing else has, and a glass's lie in the tails of its bands. Against 10 measured activation energies of H₂'s reaction with dangling bonds and of the H's loss, with zero-point terms, HSE06 was 0.35 eV off on average (16% of their size). That missed our marks, but beat predicting no change between like cases. The others' mean misses were: HISS 0.36 eV (17%), r²SCAN 0.39 eV (18%). At the Si and Ge of a channel, its barriers counted from H₂ in the gas were on average 0.33 eV too low (21%), and its energies to free an H atom 0.48 eV too high (18%). Some of the measured barriers count from H₂ dissolved in the oxide, which could move that first error by 0.1 eV (6%) either way. Those are all in Si, SiGe, SiC or SiO₂, and no other material's, passivant's or step's energy was checked. r²SCAN's anharmonic X–H stretches were on average 2.6% from 12 measured ones, some of them on free surfaces. That failed our check, as it did no better between like cases than predicting no change. Against 10 measured levels of dangling bonds at Si and SiC under SiO₂, HSE06 was 0.58 eV off on average (28% of the gap). That failed our check, as it did no better between like cases than predicting no change. On Si its +1/0 levels were on average 0.31 eV too low (28%), and its 0/−1 levels 0.13 eV too high (12%). On SiC those of a C adatom over a second-layer C, which may not be the measured centre, were 2.01 eV too high (62%). On the hollow site, which was tried afterwards, its +1/0 level was 0.43 eV too low (13%), and its 0/−1 level 0.92 eV too high (28%). Against 46 measured levels of main-group defects in bulk crystals, placed in the middle of such stacks' channels, HSE06 gave a value for 43, and was 0.13 eV off on average (7% of the gap). That missed our marks, but beat predicting no change between like cases. Against 24 measured levels of transition metals placed likewise, HSE06 was 0.18 eV off on average (13% of the gap). That passed our check. Against 9 measured levels in insulators, which are less surely assigned, HSE06 gave a value for 7, and was 0.54 eV off on average (8% of the insulator's calculated gap), mostly too low. That missed our marks, but beat predicting no change between like cases. Against 36 measured valence offsets at insulators, HSE06 was 0.73 eV off on average (36% of their size), mostly too low. That missed our marks, but beat predicting no change between like cases. HSE06's isotropic hyperfine couplings were a median of 22% from 9 measured ones. That missed our marks, but beat predicting no change between like cases. For Si₃N₄ on the polar faces of Al₀.₂₅Ga₀.₇₅N, the HSE06 barrier for holes from Al₀.₂₅Ga₀.₇₅N into amorphous Si₃N₄, at its (0001) face, is 0.83 eV (19% of the latter layer's calculated gap) under one laboratory's measurement. For Si₃N₄ on the polar faces of Al₀.₂₅Ga₀.₇₅N, the HSE06 barrier for electrons from Al₀.₂₅Ga₀.₇₅N into amorphous Si₃N₄, at its (0001) face, is 0.70 eV (94%) over one laboratory's measurement. At the nitride's K centre (a dangling bond on Si with three N behind it), HSE06 had the neutral's spin on that Si, as measured, at 6 of 6 sites, and the measured negative U at 2 of 6 sites (with no value at 1). The mean of its two levels was 1.22 eV too low (27% of the gap). This is no independent check. "], "members": [{"member": "2 H", "note": "In HSE06 these two charges are never the lowest together. In HSE06's charge +3 the passivant has left the defect's own atoms, and bonds to N44. Bare: In charge −1 the atoms ended in different forms in HSE06 and r²SCAN, so part of their difference is one of structure.", "HSE06": 3.51, "HISS": 4.05, "TASK": 3.21, "r²SCAN": 2.9}, {"member": "F", "note": "In HSE06 these two charges are never the lowest together. Bare: In charge −1 the atoms ended in different forms in HSE06 and r²SCAN, so part of their difference is one of structure.", "HSE06": 2.25, "HISS": 2.71, "TASK": 1.91, "r²SCAN": 1.69}, {"member": "H", "note": "In HSE06 these two charges are never the lowest together. In HSE06's charge +2 the passivant is beyond a covalent bond's length from every atom of the stack. Bare: In charge −1 the atoms ended in different forms in HSE06 and r²SCAN, so part of their difference is one of structure.", "HSE06": 2.05, "HISS": 2.51, "TASK": 1.59, "r²SCAN": 1.51}, {"member": "O", "note": "In HSE06 these two charges are never the lowest together. Bare: In charge −1 the atoms ended in different forms in HSE06 and r²SCAN, so part of their difference is one of structure.", "HSE06": 4.04, "HISS": 4.6, "TASK": 3.92}], "agreement": {"margin": 0.05, "HISS against HSE06": {"on_each_member's_sign": {"agree": 4, "disagree": 0}, "on_each_pair's_order": {"agree": 6, "disagree": 0}, "mean_difference": 0.505, "mean_absolute_difference_as_percent_of_the_mean_size": 17.0, "mean_absolute_difference_in_changes_between_members_as_percent_of_their_mean_size": 5.3}, "TASK against HSE06": {"on_each_member's_sign": {"agree": 4, "disagree": 0}, "on_each_pair's_order": {"agree": 6, "disagree": 0}, "mean_difference": -0.305, "mean_absolute_difference_as_percent_of_the_mean_size": 10.3, "mean_absolute_difference_in_changes_between_members_as_percent_of_their_mean_size": 14.7}, "r²SCAN against HSE06": {"on_each_member's_sign": {"agree": 3, "disagree": 0}, "on_each_pair's_order": {"agree": 3, "disagree": 0}, "mean_difference": -0.57, "mean_absolute_difference_as_percent_of_the_mean_size": 21.9, "mean_absolute_difference_in_changes_between_members_as_percent_of_their_mean_size": 4.8}}}, {"quantity": "the level +1/−1 with the passivant, in eV over the valence edge of Al₀.₂₅Ga₀.₇₅N", "methods_and_checks": ["Plane-wave PAW DFT, with waves that fade out about a cutoff of 510 eV and end at 561, the one k-point (¼, ¼, ¼) and 0.01 eV of Gaussian smearing. The meta-GGA r²SCAN and the screened hybrid HSE06 each relaxed all the atoms, at a fixed lattice. The learned potential PET-MAD proposed the forms. Each defect is in its lowest held charge, and a group such as OH is whole unless a note says otherwise. A layer's band edges are calculated apart, in the same functional on a k-mesh, and lined up by the potential at its inner atoms. They are the bulk material's, and lack a thin layer's confinement, though a monolayer's are those of the lone sheet. A crystal's have r²SCAN's shift from spin–orbit coupling, which nothing else has, and a glass's lie in the tails of its bands. Against 10 measured activation energies of H₂'s reaction with dangling bonds and of the H's loss, with zero-point terms, HSE06 was 0.35 eV off on average (16% of their size). That missed our marks, but beat predicting no change between like cases. The others' mean misses were: HISS 0.36 eV (17%), r²SCAN 0.39 eV (18%). At the Si and Ge of a channel, its barriers counted from H₂ in the gas were on average 0.33 eV too low (21%), and its energies to free an H atom 0.48 eV too high (18%). Some of the measured barriers count from H₂ dissolved in the oxide, which could move that first error by 0.1 eV (6%) either way. Those are all in Si, SiGe, SiC or SiO₂, and no other material's, passivant's or step's energy was checked. r²SCAN's anharmonic X–H stretches were on average 2.6% from 12 measured ones, some of them on free surfaces. That failed our check, as it did no better between like cases than predicting no change. Against 10 measured levels of dangling bonds at Si and SiC under SiO₂, HSE06 was 0.58 eV off on average (28% of the gap). That failed our check, as it did no better between like cases than predicting no change. On Si its +1/0 levels were on average 0.31 eV too low (28%), and its 0/−1 levels 0.13 eV too high (12%). On SiC those of a C adatom over a second-layer C, which may not be the measured centre, were 2.01 eV too high (62%). On the hollow site, which was tried afterwards, its +1/0 level was 0.43 eV too low (13%), and its 0/−1 level 0.92 eV too high (28%). Against 46 measured levels of main-group defects in bulk crystals, placed in the middle of such stacks' channels, HSE06 gave a value for 43, and was 0.13 eV off on average (7% of the gap). That missed our marks, but beat predicting no change between like cases. Against 24 measured levels of transition metals placed likewise, HSE06 was 0.18 eV off on average (13% of the gap). That passed our check. Against 9 measured levels in insulators, which are less surely assigned, HSE06 gave a value for 7, and was 0.54 eV off on average (8% of the insulator's calculated gap), mostly too low. That missed our marks, but beat predicting no change between like cases. Against 36 measured valence offsets at insulators, HSE06 was 0.73 eV off on average (36% of their size), mostly too low. That missed our marks, but beat predicting no change between like cases. HSE06's isotropic hyperfine couplings were a median of 22% from 9 measured ones. That missed our marks, but beat predicting no change between like cases. For Si₃N₄ on the polar faces of Al₀.₂₅Ga₀.₇₅N, the HSE06 barrier for holes from Al₀.₂₅Ga₀.₇₅N into amorphous Si₃N₄, at its (0001) face, is 0.83 eV (19% of the latter layer's calculated gap) under one laboratory's measurement. For Si₃N₄ on the polar faces of Al₀.₂₅Ga₀.₇₅N, the HSE06 barrier for electrons from Al₀.₂₅Ga₀.₇₅N into amorphous Si₃N₄, at its (0001) face, is 0.70 eV (94%) over one laboratory's measurement. At the nitride's K centre (a dangling bond on Si with three N behind it), HSE06 had the neutral's spin on that Si, as measured, at 6 of 6 sites, and the measured negative U at 2 of 6 sites (with no value at 1). The mean of its two levels was 1.22 eV too low (27% of the gap). This is no independent check. "], "members": [{"member": "2 H", "note": "In HSE06's charge +3 the passivant has left the defect's own atoms, and bonds to N44. Bare: In charge −1 the atoms ended in different forms in HSE06 and r²SCAN, so part of their difference is one of structure.", "HSE06": 3.28, "HISS": 3.84, "TASK": 2.92, "r²SCAN": 2.7}, {"member": "O", "note": "Bare: In charge −1 the atoms ended in different forms in HSE06 and r²SCAN, so part of their difference is one of structure.", "HSE06": 3.88, "HISS": 4.42, "TASK": 3.65}], "agreement": {"margin": 0.05, "HISS against HSE06": {"on_each_member's_sign": {"agree": 2, "disagree": 0}, "on_each_pair's_order": {"agree": 1, "disagree": 0}, "mean_difference": 0.55, "mean_absolute_difference_as_percent_of_the_mean_size": 15.4, "mean_absolute_difference_in_changes_between_members_as_percent_of_their_mean_size": 3.3}, "TASK against HSE06": {"on_each_member's_sign": {"agree": 2, "disagree": 0}, "on_each_pair's_order": {"agree": 1, "disagree": 0}, "mean_difference": -0.295, "mean_absolute_difference_as_percent_of_the_mean_size": 8.2, "mean_absolute_difference_in_changes_between_members_as_percent_of_their_mean_size": 21.7}}}, {"quantity": "the level 0/−1 with the passivant, in eV over the valence edge of Al₀.₂₅Ga₀.₇₅N", "methods_and_checks": ["Plane-wave PAW DFT, with waves that fade out about a cutoff of 510 eV and end at 561, the one k-point (¼, ¼, ¼) and 0.01 eV of Gaussian smearing. The meta-GGA r²SCAN and the screened hybrid HSE06 each relaxed all the atoms, at a fixed lattice. The learned potential PET-MAD proposed the forms. Each defect is in its lowest held charge, and a group such as OH is whole unless a note says otherwise. A layer's band edges are calculated apart, in the same functional on a k-mesh, and lined up by the potential at its inner atoms. They are the bulk material's, and lack a thin layer's confinement, though a monolayer's are those of the lone sheet. A crystal's have r²SCAN's shift from spin–orbit coupling, which nothing else has, and a glass's lie in the tails of its bands. Against 10 measured activation energies of H₂'s reaction with dangling bonds and of the H's loss, with zero-point terms, HSE06 was 0.35 eV off on average (16% of their size). That missed our marks, but beat predicting no change between like cases. The others' mean misses were: HISS 0.36 eV (17%), r²SCAN 0.39 eV (18%). At the Si and Ge of a channel, its barriers counted from H₂ in the gas were on average 0.33 eV too low (21%), and its energies to free an H atom 0.48 eV too high (18%). Some of the measured barriers count from H₂ dissolved in the oxide, which could move that first error by 0.1 eV (6%) either way. Those are all in Si, SiGe, SiC or SiO₂, and no other material's, passivant's or step's energy was checked. r²SCAN's anharmonic X–H stretches were on average 2.6% from 12 measured ones, some of them on free surfaces. That failed our check, as it did no better between like cases than predicting no change. Against 10 measured levels of dangling bonds at Si and SiC under SiO₂, HSE06 was 0.58 eV off on average (28% of the gap). That failed our check, as it did no better between like cases than predicting no change. On Si its +1/0 levels were on average 0.31 eV too low (28%), and its 0/−1 levels 0.13 eV too high (12%). On SiC those of a C adatom over a second-layer C, which may not be the measured centre, were 2.01 eV too high (62%). On the hollow site, which was tried afterwards, its +1/0 level was 0.43 eV too low (13%), and its 0/−1 level 0.92 eV too high (28%). Against 46 measured levels of main-group defects in bulk crystals, placed in the middle of such stacks' channels, HSE06 gave a value for 43, and was 0.13 eV off on average (7% of the gap). That missed our marks, but beat predicting no change between like cases. Against 24 measured levels of transition metals placed likewise, HSE06 was 0.18 eV off on average (13% of the gap). That passed our check. Against 9 measured levels in insulators, which are less surely assigned, HSE06 gave a value for 7, and was 0.54 eV off on average (8% of the insulator's calculated gap), mostly too low. That missed our marks, but beat predicting no change between like cases. Against 36 measured valence offsets at insulators, HSE06 was 0.73 eV off on average (36% of their size), mostly too low. That missed our marks, but beat predicting no change between like cases. HSE06's isotropic hyperfine couplings were a median of 22% from 9 measured ones. That missed our marks, but beat predicting no change between like cases. For Si₃N₄ on the polar faces of Al₀.₂₅Ga₀.₇₅N, the HSE06 barrier for holes from Al₀.₂₅Ga₀.₇₅N into amorphous Si₃N₄, at its (0001) face, is 0.83 eV (19% of the latter layer's calculated gap) under one laboratory's measurement. For Si₃N₄ on the polar faces of Al₀.₂₅Ga₀.₇₅N, the HSE06 barrier for electrons from Al₀.₂₅Ga₀.₇₅N into amorphous Si₃N₄, at its (0001) face, is 0.70 eV (94%) over one laboratory's measurement. At the nitride's K centre (a dangling bond on Si with three N behind it), HSE06 had the neutral's spin on that Si, as measured, at 6 of 6 sites, and the measured negative U at 2 of 6 sites (with no value at 1). The mean of its two levels was 1.22 eV too low (27% of the gap). This is no independent check. "], "members": [{"member": "2 H", "note": "In HSE06 these two charges are never the lowest together. In HSE06's charge +3 the passivant has left the defect's own atoms, and bonds to N44. Bare: In charge −1 the atoms ended in different forms in HSE06 and r²SCAN, so part of their difference is one of structure.", "HSE06": 3.05, "HISS": 3.62, "TASK": 2.63, "r²SCAN": 2.5}, {"member": "H", "note": "In HSE06's charge +2 the passivant is beyond a covalent bond's length from every atom of the stack. Bare: In charge −1 the atoms ended in different forms in HSE06 and r²SCAN, so part of their difference is one of structure.", "HSE06": 4.06, "HISS": 4.65, "TASK": 3.76, "r²SCAN": 3.42}, {"member": "O", "note": "In HSE06 these two charges are never the lowest together. Bare: In charge −1 the atoms ended in different forms in HSE06 and r²SCAN, so part of their difference is one of structure.", "HSE06": 3.72, "HISS": 4.24, "TASK": 3.38}], "agreement": {"margin": 0.05, "HISS against HSE06": {"on_each_member's_sign": {"agree": 3, "disagree": 0}, "on_each_pair's_order": {"agree": 3, "disagree": 0}, "mean_difference": 0.56, "mean_absolute_difference_as_percent_of_the_mean_size": 15.5, "mean_absolute_difference_in_changes_between_members_as_percent_of_their_mean_size": 6.9}, "TASK against HSE06": {"on_each_member's_sign": {"agree": 3, "disagree": 0}, "on_each_pair's_order": {"agree": 3, "disagree": 0}, "mean_difference": -0.353, "mean_absolute_difference_as_percent_of_the_mean_size": 9.8, "mean_absolute_difference_in_changes_between_members_as_percent_of_their_mean_size": 11.9}, "r²SCAN against HSE06": {"on_each_member's_sign": {"agree": 2, "disagree": 0}, "on_each_pair's_order": {"agree": 1, "disagree": 0}, "mean_difference": -0.595, "mean_absolute_difference_as_percent_of_the_mean_size": 16.7, "mean_absolute_difference_in_changes_between_members_as_percent_of_their_mean_size": 8.9}}}, {"quantity": "the level +2/0 with the passivant, in eV over the valence edge of Al₀.₂₅Ga₀.₇₅N", "methods_and_checks": ["Plane-wave PAW DFT, with waves that fade out about a cutoff of 510 eV and end at 561, the one k-point (¼, ¼, ¼) and 0.01 eV of Gaussian smearing. The meta-GGA r²SCAN and the screened hybrid HSE06 each relaxed all the atoms, at a fixed lattice. The learned potential PET-MAD proposed the forms. Each defect is in its lowest held charge, and a group such as OH is whole unless a note says otherwise. A layer's band edges are calculated apart, in the same functional on a k-mesh, and lined up by the potential at its inner atoms. They are the bulk material's, and lack a thin layer's confinement, though a monolayer's are those of the lone sheet. A crystal's have r²SCAN's shift from spin–orbit coupling, which nothing else has, and a glass's lie in the tails of its bands. Against 10 measured activation energies of H₂'s reaction with dangling bonds and of the H's loss, with zero-point terms, HSE06 was 0.35 eV off on average (16% of their size). That missed our marks, but beat predicting no change between like cases. The others' mean misses were: HISS 0.36 eV (17%), r²SCAN 0.39 eV (18%). At the Si and Ge of a channel, its barriers counted from H₂ in the gas were on average 0.33 eV too low (21%), and its energies to free an H atom 0.48 eV too high (18%). Some of the measured barriers count from H₂ dissolved in the oxide, which could move that first error by 0.1 eV (6%) either way. Those are all in Si, SiGe, SiC or SiO₂, and no other material's, passivant's or step's energy was checked. r²SCAN's anharmonic X–H stretches were on average 2.6% from 12 measured ones, some of them on free surfaces. That failed our check, as it did no better between like cases than predicting no change. Against 10 measured levels of dangling bonds at Si and SiC under SiO₂, HSE06 was 0.58 eV off on average (28% of the gap). That failed our check, as it did no better between like cases than predicting no change. On Si its +1/0 levels were on average 0.31 eV too low (28%), and its 0/−1 levels 0.13 eV too high (12%). On SiC those of a C adatom over a second-layer C, which may not be the measured centre, were 2.01 eV too high (62%). On the hollow site, which was tried afterwards, its +1/0 level was 0.43 eV too low (13%), and its 0/−1 level 0.92 eV too high (28%). Against 46 measured levels of main-group defects in bulk crystals, placed in the middle of such stacks' channels, HSE06 gave a value for 43, and was 0.13 eV off on average (7% of the gap). That missed our marks, but beat predicting no change between like cases. Against 24 measured levels of transition metals placed likewise, HSE06 was 0.18 eV off on average (13% of the gap). That passed our check. Against 9 measured levels in insulators, which are less surely assigned, HSE06 gave a value for 7, and was 0.54 eV off on average (8% of the insulator's calculated gap), mostly too low. That missed our marks, but beat predicting no change between like cases. Against 36 measured valence offsets at insulators, HSE06 was 0.73 eV off on average (36% of their size), mostly too low. That missed our marks, but beat predicting no change between like cases. HSE06's isotropic hyperfine couplings were a median of 22% from 9 measured ones. That missed our marks, but beat predicting no change between like cases. For Si₃N₄ on the polar faces of Al₀.₂₅Ga₀.₇₅N, the HSE06 barrier for holes from Al₀.₂₅Ga₀.₇₅N into amorphous Si₃N₄, at its (0001) face, is 0.83 eV (19% of the latter layer's calculated gap) under one laboratory's measurement. For Si₃N₄ on the polar faces of Al₀.₂₅Ga₀.₇₅N, the HSE06 barrier for electrons from Al₀.₂₅Ga₀.₇₅N into amorphous Si₃N₄, at its (0001) face, is 0.70 eV (94%) over one laboratory's measurement. At the nitride's K centre (a dangling bond on Si with three N behind it), HSE06 had the neutral's spin on that Si, as measured, at 6 of 6 sites, and the measured negative U at 2 of 6 sites (with no value at 1). The mean of its two levels was 1.22 eV too low (27% of the gap). This is no independent check. "], "members": [{"member": "F", "note": "Bare: In charge −1 the atoms ended in different forms in HSE06 and r²SCAN, so part of their difference is one of structure.", "HSE06": 2.48, "HISS": 2.96, "TASK": 2.22, "r²SCAN": 1.9}, {"member": "H", "note": "In HSE06's charge +2 the passivant is beyond a covalent bond's length from every atom of the stack. Bare: In charge −1 the atoms ended in different forms in HSE06 and r²SCAN, so part of their difference is one of structure.", "HSE06": 2.29, "HISS": 2.76, "TASK": 1.86, "r²SCAN": 1.71}], "agreement": {"margin": 0.05, "HISS against HSE06": {"on_each_member's_sign": {"agree": 2, "disagree": 0}, "on_each_pair's_order": {"agree": 1, "disagree": 0}, "mean_difference": 0.475, "mean_absolute_difference_as_percent_of_the_mean_size": 19.9, "mean_absolute_difference_in_changes_between_members_as_percent_of_their_mean_size": 5.3}, "TASK against HSE06": {"on_each_member's_sign": {"agree": 2, "disagree": 0}, "on_each_pair's_order": {"agree": 1, "disagree": 0}, "mean_difference": -0.345, "mean_absolute_difference_as_percent_of_the_mean_size": 14.5, "mean_absolute_difference_in_changes_between_members_as_percent_of_their_mean_size": 89.5}, "r²SCAN against HSE06": {"on_each_member's_sign": {"agree": 2, "disagree": 0}, "on_each_pair's_order": {"agree": 1, "disagree": 0}, "mean_difference": -0.58, "mean_absolute_difference_as_percent_of_the_mean_size": 24.3, "mean_absolute_difference_in_changes_between_members_as_percent_of_their_mean_size": 0.0}}}]}